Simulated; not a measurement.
{"formula": "C6H24F2N12O10P2", "space_group": "P1", "property": "spin–orbit splittings at the band edges", "method": {"name": "r²SCAN with spin–orbit coupling", "program": "dft", "known_error": "In our tests on 11 semiconductors with no atom heavier than tellurium, r²SCAN's split-off energies were typically 5% under the measured ones (in Carrier and Wei, arXiv:cond-mat/0403409), while its gaps are usually too narrow, and its spin splittings have had only one test against measurement (Sakano et al., arXiv:1205.3005)."}, "notes": ["The bands, and so the gap, were made self-consistent with spin–orbit coupling, with no atom moved.", "Coordinates of k are in the reciprocal axes of the conventional cell.", "The remaining notes are on the crystal's structure and ground state.", "In a crystal of molecules, the gap in r²SCAN+rVV10 was typically 35 to 45% narrower than by G₀W₀ in our tests."], "values": {"r²SCAN_gap_without_the_coupling_eV": 5.24, "r²SCAN_gap_with_the_coupling_eV": 5.24, "valence_top_at": "Γ", "conduction_bottom_at": "zone-boundary point k = (0.5, 0, −0.5)", "valence_spin_splitting_meV": 0, "valence_spin_splitting_coefficient_α_eV_Å": "under 0.05", "conduction_spin_splitting_meV": 0, "conduction_spin_splitting_coefficient_α_eV_Å": "under 0.05"}, "structure": {"cell": {"a": 6.689, "b": 8.329, "c": 9.143, "alpha": 101.96, "beta": 90.96, "gamma": 98.62}, "sites": [["C", "1a", 0, 0, 0], ["C", "1a", 0.0437, 0.8965, 0.3339], ["C", "1a", 0.1634, 0.1414, 0.6828], ["C", "1a", 0.2437, 0.8083, 0.9841], ["C", "1a", 0.4111, 0.9518, 0.6623], ["C", "1a", 0.7911, 0.0814, 0.3437], ["H", "1a", 0.0042, 0.3284, 0.6963], ["H", "1a", 0.0748, 0.2044, 0.3556], ["H", "1a", 0.097, 0.2446, 0.0266], ["H", "1a", 0.1264, 0.8325, 0.652], ["H", "1a", 0.1357, 0.5609, 0.9793], ["H", "1a", 0.2063, 0.7115, 0.3211], ["H", "1a", 0.2672, 0.391, 0.6936], ["H", "1a", 0.2866, 0.1123, 0.0267], ["H", "1a", 0.3226, 0.7073, 0.646], ["H", "1a", 0.3978, 0.6194, 0.9649], ["H", "1a", 0.4358, 0.4556, 0.4916], ["H", "1a", 0.4816, 0.2031, 0.6946], ["H", "1a", 0.4866, -0.0115, 0.3258], ["H", "1a", 0.5449, 0.2003, 0.3527], ["H", "1a", 0.6451, 0.824, 0.6413], ["H", "1a", 0.7203, 0.0354, 0.6718], ["H", "1a", 0.6919, 0.9172, 0.976], ["H", "1a", 0.7258, 0.832, 0.3248], ["H", "1a", 0.7724, 0.131, 1.0022], ["H", "1a", 0.8382, 0.4284, 0.0927], ["H", "1a", 0.8305, 0.3774, 0.9159], ["H", "1a", 0.8765, 0.324, 0.3468], ["H", "1a", 0.924, 0.7497, 0.9592], ["H", "1a", 0.9411, 0.6443, 0.3084], ["P", "1a", 0.5249, 0.51, 0.2786], ["P", "1a", 0.6738, 0.529, 0.7408], ["O", "1a", 0.0151, 0.0305, 0.6713], ["O", "1a", 0.1899, 0.0091, 0.3459], ["O", "1a", 0.3937, 0.9176, 0.996], ["O", "1a", 0.3993, 0.4041, 0.3794], ["O", "1a", 0.485, 0.5389, 0.6486], ["O", "1a", 0.497, 0.688, 0.3129], ["O", "1a", 0.6906, 0.638, 0.8949], ["O", "1a", 0.7109, 0.3524, 0.7336], ["O", "1a", 0.7377, 0.4726, 0.2682], ["O", "1a", 0.915, 0.3854, 0.0067], ["N", "1a", 0.0467, 0.8447, 0.9859], ["N", "1a", 0.0622, 0.7371, 0.3206], ["N", "1a", 0.1413, 0.1321, 0.0222], ["N", "1a", 0.1474, 0.302, 0.7], ["N", "1a", 0.255, 0.6468, 0.9649], ["N", "1a", 0.2738, 0.818, 0.6489], ["N", "1a", 0.3612, 0.107, 0.6819], ["N", "1a", 0.6056, 0.9382, 0.6563], ["N", "1a", 0.5952, 0.0899, 0.3413], ["N", "1a", 0.8061, 0.0154, 0.9943], ["N", "1a", 0.8447, 0.9285, 0.3324], ["N", "1a", 0.9264, 0.2173, 0.3576], ["F", "1a", 0.4151, 0.4232, 0.1223], ["F", "1a", 0.8555, 0.6092, 0.653]], "relaxed_in": "r²SCAN+rVV10", "starting_structure": "a measured one from the Crystallography Open Database"}, "ground_state": {"method": "r²SCAN+rVV10", "program": "dft", "energy_above_hull_meV_per_atom": 30, "magnetic_order": "none"}, "notes_on_the_results": {"notes": ["Without the coupling, neither edge is a threefold level that lies clear of the other bands, so no split-off energy is given.", "Spins at the valence edge: the band's two branches lie within 1 meV of each other. Near Γ they have no splitting that is linear in k, or one with a coefficient under 0.05 eV Å.", "Spins at the conduction edge: the band's two branches lie within 1 meV of each other. Near the zone-boundary point k = (0.5, 0, −0.5) they have no splitting that is linear in k, or one with a coefficient under 0.05 eV Å.", "The remaining notes are on the crystal's structure and ground state.", "Its volume ends 7% smaller and its cell's c ends 6% shorter than in the measured structure from which it began. The calculation leaves out thermal and zero-point expansion."]}, "run_times": {"this_property": ["r²SCAN single point, 2 runs (56 atoms): 12 s (24 k-points) and 21 s (80 k-points) on 16 vCPUs (AMD EPYC).", "r²SCAN single point with band energies, 3 runs (56 atoms, 24 k-points): from 14 s (bands at 15 k-points) to 38 s (bands at 107 k-points) on 16 vCPUs (AMD EPYC), summing to 83 s.", "r²SCAN+SOC single point with band energies (56 atoms, 24 k-points, with a search for the band edges over many further k-points): 93 s on 16 vCPUs (AMD EPYC).", "Together these used 56 vCPU-minutes."]}}